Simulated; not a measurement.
{"series": "Permittivity and gap: a (100) superlattice of anatase TiO₂ and SiO₂, stress-free", "what_changes": "the number of planes of each", "about": "These values are gathered from the members' own records, and the series may have further members that aren't given here. A pair of members is compared in the methods that have both. The methods disagree on it if two put it in opposite orders, each by more than any stated margin, and it's otherwise too close to tell if one is within that margin. Signs are counted likewise. A percentage is null where the mean size is within the margin. Agreement between methods doesn't show that they're right.", "quantities": [{"quantity": "1000 over the mean static permittivity", "methods_and_checks": [{"for": ["TiO₂ alone"], "about": "DFT in VASP at 0 K, in small ordered cells, from structures that the learned potential PET-MAD proposed. Each functional has its own relaxations. A ferroelectric cell's permittivity is that of one frozen domain. So a dopant or strain that makes it more polar can lower it here, and yet raise it at room temperature, by bringing the Curie point nearer. No such permittivity has a check against measurements. Of the checks against measurements that bear on such cells, r²SCAN+rVV10 passed 1 and missed 2, as the members' records say."}, {"for": ["3 and 1", "2 and 1", "1 and 1", "2 and 2"], "about": "DFT in VASP at 0 K, in small ordered cells, from structures that the learned potential PET-MAD proposed. Each functional has its own relaxations. A ferroelectric cell's permittivity is that of one frozen domain. So a dopant or strain that makes it more polar can lower it here, and yet raise it at room temperature, by bringing the Curie point nearer. No such permittivity has a check against measurements. Of the checks against measurements that bear on such cells, r²SCAN+rVV10 passed 1 and missed 2, as the members' records say. None was of a superlattice."}], "members": [{"member": "TiO₂ alone", "r²SCAN+rVV10": 21.0, "PBEsol": 19.3, "LDA": 22.4}, {"member": "3 and 1", "r²SCAN+rVV10": 32.0, "PBEsol": 31.9, "LDA": 35.4}, {"member": "2 and 1", "note": "By formal charges, its ions' shifts give a polarisation in µC/cm² of 14.9 in r²SCAN+rVV10, 14.7 in PBEsol and 14.9 in the LDA.", "r²SCAN+rVV10": 36.7, "PBEsol": 34.3, "LDA": 38.2}, {"member": "1 and 1", "r²SCAN+rVV10": 70.3, "PBEsol": 69.0, "LDA": 73.1}, {"member": "2 and 2", "r²SCAN+rVV10": 60.2, "PBEsol": 60.1, "LDA": 63.1}], "agreement": {"margin": 0.6, "all methods": {"on_each_member's_sign": {"agree": 5, "disagree": 0}, "on_each_pair's_order": {"agree": 10, "disagree": 0}}, "PBEsol against r²SCAN+rVV10": {"on_each_member's_sign": {"agree": 5, "disagree": 0}, "on_each_pair's_order": {"agree": 10, "disagree": 0}, "mean_difference": -1.12, "mean_absolute_difference_as_percent_of_the_mean_size": 2.5, "mean_absolute_difference_in_changes_between_members_as_percent_of_their_mean_size": 4.9}, "LDA against r²SCAN+rVV10": {"on_each_member's_sign": {"agree": 5, "disagree": 0}, "on_each_pair's_order": {"agree": 10, "disagree": 0}, "mean_difference": 2.4, "mean_absolute_difference_as_percent_of_the_mean_size": 5.4, "mean_absolute_difference_in_changes_between_members_as_percent_of_their_mean_size": 4.3}}}, {"quantity": "the gap, in eV", "methods_and_checks": [{"for": ["TiO₂ alone"], "about": "DFT in VASP at 0 K, in small ordered cells, from structures that the learned potential PET-MAD proposed. Each functional has its own relaxations, but for the hybrids and any G₀W₀, which are on the r²SCAN+rVV10 structures. Of the checks against measurements that bear on such cells, HSE06 passed 1 and missed none, as the members' records say."}, {"for": ["3 and 1", "2 and 1", "1 and 1", "2 and 2"], "about": "DFT in VASP at 0 K, in small ordered cells, from structures that the learned potential PET-MAD proposed. Each functional has its own relaxations, but for the hybrids and any G₀W₀, which are on the r²SCAN+rVV10 structures. Of the checks against measurements that bear on such cells, HSE06 passed 1 and missed none, as the members' records say. None was of a superlattice."}], "members": [{"member": "TiO₂ alone", "r²SCAN+rVV10": 2.55, "PBEsol": 2.14, "LDA": 2.11, "HSE06": 3.69, "dielectric-dependent hybrid": 3.5, "G₀W₀": 3.91}, {"member": "3 and 1", "r²SCAN+rVV10": 2.23, "PBEsol": 1.85, "LDA": 1.81, "HSE06": 3.41, "dielectric-dependent hybrid": 3.39}, {"member": "2 and 1", "r²SCAN+rVV10": 2.57, "PBEsol": 2.18, "LDA": 2.21, "HSE06": 3.78, "dielectric-dependent hybrid": 3.92}, {"member": "1 and 1", "r²SCAN+rVV10": 2.59, "PBEsol": 2.22, "LDA": 2.19, "HSE06": 3.84, "dielectric-dependent hybrid": 4.15}, {"member": "2 and 2", "r²SCAN+rVV10": 3.35, "PBEsol": 2.95, "LDA": 2.98, "HSE06": 4.6, "dielectric-dependent hybrid": 5.03}], "agreement": {"margin": 0.02, "all methods": {"on_each_member's_sign": {"agree": 5, "disagree": 0}, "on_each_pair's_order": {"agree": 8, "disagree": 0, "too_close_to_tell": 2}}, "PBEsol against r²SCAN+rVV10": {"on_each_member's_sign": {"agree": 5, "disagree": 0}, "on_each_pair's_order": {"agree": 8, "disagree": 0, "too_close_to_tell": 2}, "mean_difference": -0.39, "mean_absolute_difference_as_percent_of_the_mean_size": 14.7, "mean_absolute_difference_in_changes_between_members_as_percent_of_their_mean_size": 4.4}, "LDA against r²SCAN+rVV10": {"on_each_member's_sign": {"agree": 5, "disagree": 0}, "on_each_pair's_order": {"agree": 8, "disagree": 0, "too_close_to_tell": 2}, "mean_difference": -0.398, "mean_absolute_difference_as_percent_of_the_mean_size": 15.0, "mean_absolute_difference_in_changes_between_members_as_percent_of_their_mean_size": 9.2}, "HSE06 against r²SCAN+rVV10": {"on_each_member's_sign": {"agree": 5, "disagree": 0}, "on_each_pair's_order": {"agree": 8, "disagree": 0, "too_close_to_tell": 2}, "mean_difference": 1.21, "mean_absolute_difference_as_percent_of_the_mean_size": 45.4, "mean_absolute_difference_in_changes_between_members_as_percent_of_their_mean_size": 12.7}, "dielectric-dependent hybrid against r²SCAN+rVV10": {"on_each_member's_sign": {"agree": 5, "disagree": 0}, "on_each_pair's_order": {"agree": 8, "disagree": 0, "too_close_to_tell": 2}, "mean_difference": 1.34, "mean_absolute_difference_as_percent_of_the_mean_size": 50.4, "mean_absolute_difference_in_changes_between_members_as_percent_of_their_mean_size": 81.6}}}, {"quantity": "1000 over the static permittivity normal to the layers", "methods_and_checks": ["DFT in VASP at 0 K, in small ordered cells, from structures that the learned potential PET-MAD proposed. Each functional has its own relaxations. A ferroelectric cell's permittivity is that of one frozen domain. So a dopant or strain that makes it more polar can lower it here, and yet raise it at room temperature, by bringing the Curie point nearer. No such permittivity has a check against measurements. Of the checks against measurements that bear on such cells, r²SCAN+rVV10 passed 1 and missed 2, as the members' records say. None was of a superlattice."], "members": [{"member": "3 and 1", "r²SCAN+rVV10": 32.7, "PBEsol": 31.0, "LDA": 34.0}, {"member": "2 and 1", "note": "By formal charges, its ions' shifts give a polarisation in µC/cm² of 14.9 in r²SCAN+rVV10, 14.7 in PBEsol and 14.9 in the LDA.", "r²SCAN+rVV10": 37.1, "PBEsol": 34.3, "LDA": 38.3}, {"member": "1 and 1", "r²SCAN+rVV10": 65.5, "PBEsol": 65.4, "LDA": 69.8}, {"member": "2 and 2", "r²SCAN+rVV10": 85.5, "PBEsol": 82.2, "LDA": 85.3}], "agreement": {"margin": 0.7, "all methods": {"on_each_member's_sign": {"agree": 4, "disagree": 0}, "on_each_pair's_order": {"agree": 6, "disagree": 0}}, "PBEsol against r²SCAN+rVV10": {"on_each_member's_sign": {"agree": 4, "disagree": 0}, "on_each_pair's_order": {"agree": 6, "disagree": 0}, "mean_difference": -1.97, "mean_absolute_difference_as_percent_of_the_mean_size": 3.6, "mean_absolute_difference_in_changes_between_members_as_percent_of_their_mean_size": 5.7}, "LDA against r²SCAN+rVV10": {"on_each_member's_sign": {"agree": 4, "disagree": 0}, "on_each_pair's_order": {"agree": 6, "disagree": 0}, "mean_difference": 1.65, "mean_absolute_difference_as_percent_of_the_mean_size": 3.2, "mean_absolute_difference_in_changes_between_members_as_percent_of_their_mean_size": 7.3}}}, {"quantity": "the permittivity between fields of ±1 MV/cm normal to the layers", "methods_and_checks": ["DFT in VASP at 0 K, in small ordered cells, from structures that the learned potential PET-MAD proposed. Each functional has its own relaxations. Of the checks against measurements that bear on such cells, r²SCAN+rVV10 passed none and missed 1, as the members' records say. None was of a superlattice."], "members": [{"member": "3 and 1", "r²SCAN+rVV10": 30.5, "PBEsol": 32.3, "LDA": 29.4}, {"member": "2 and 1", "r²SCAN+rVV10": 26.9, "PBEsol": 29.0, "LDA": 26.0}, {"member": "1 and 1", "r²SCAN+rVV10": 15.3, "PBEsol": 15.3, "LDA": 14.3}, {"member": "2 and 2", "r²SCAN+rVV10": 11.8, "PBEsol": 12.2, "LDA": 11.7}], "agreement": {"margin": 0.9, "all methods": {"on_each_member's_sign": {"agree": 4, "disagree": 0}, "on_each_pair's_order": {"agree": 6, "disagree": 0}}, "PBEsol against r²SCAN+rVV10": {"on_each_member's_sign": {"agree": 4, "disagree": 0}, "on_each_pair's_order": {"agree": 6, "disagree": 0}, "mean_difference": 1.07, "mean_absolute_difference_as_percent_of_the_mean_size": 5.1, "mean_absolute_difference_in_changes_between_members_as_percent_of_their_mean_size": 11.4}, "LDA against r²SCAN+rVV10": {"on_each_member's_sign": {"agree": 4, "disagree": 0}, "on_each_pair's_order": {"agree": 6, "disagree": 0}, "mean_difference": -0.775, "mean_absolute_difference_as_percent_of_the_mean_size": 3.7, "mean_absolute_difference_in_changes_between_members_as_percent_of_their_mean_size": 4.6}}}]}